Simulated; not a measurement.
{"formula": "BaIr2B2", "space_group": "I4/mmm", "property": "phonon spectrum", "method": {"name": "harmonic phonons by finite displacements in r²SCAN", "program": "The DFT code for the forces and phonopy 4.13 for the interpolation, with our own scripts for the force constants and sums", "known_error": "In our tests on crystals that r²SCAN makes metals without moments, the entropy at 298 K was typically 2% from the measured one and at worst 13% too low (13 crystals), the highest optical frequency at Γ, without any longitudinal shift, typically 4% and at worst 14% (14), and the zone's boundary wasn't tested."}, "notes": ["The force constants are from frozen waves at 10 distinct wavevectors, on a superlattice that is at least 11 Å across.", "The electrons are smeared by 0.15 eV, which weakens any anomaly that comes from the Fermi surface.", "The sums over the modes are given whether or not the crystal survives to each temperature, and leave out anharmonicity, thermal expansion and the electrons' part.", "The k-points can move a metal's low modes far: in our tests a denser mesh raised one by half in one metal, and made a large imaginary one real in another.", "An instability that the Fermi surface causes between the calculated wavevectors could be missed, as could a weak one to a uniform strain.", "The Debye temperature is that of a Debye spectrum with the same mean frequency, and can lie far from the usual one, which rests on the sound waves.", "The dispersion's lines are in the reciprocal axes of the conventional cell, and run from Γ up to the wave that doubles the primitive cell. A point with * is interpolated, which is least sure for the lowest branches, and can make a real mode imaginary.", "Wavevectors q are in the reciprocal axes of the conventional cell.", "The values leave out spin–orbit coupling."], "structure": {"cell": {"a": 3.936, "c": 11.466}, "sites": [["Ba", "2a", 0, 0, 0], ["Ir", "4d", 0, 0.5, 0.25], ["B", "4e", 0, 0, 0.3174]], "relaxed_in": "r²SCAN", "starting_structure": "a calculated one from the Materials Project"}, "values": {"has_imaginary_modes": false, "highest_frequency_cm-1": 682, "optical_frequencies_at_gamma_cm-1": [76, 76, 116, 120, 204, 204, 386, 509, 509, 550, 584, 584], "frequencies_at_zone_boundary_cm-1": {"q = (0, 0, 1)": [40, 40, 63, 63, 75, 112, 117, 203, 203, 436, 513, 513, 519, 580, 580], "q = (1/2, 0, 1/2)": [60, 73, 84, 102, 103, 151, 151, 182, 184, 387, 400, 549, 549, 638, 643], "q = (1/2, 1/2, 0)": [93, 94, 102, 120, 124, 127, 128, 178, 183, 367, 373, 565, 566, 679, 682]}, "dispersion_cm-1": {"(ζ, 0, 0)": {"ζ = 0": [0, 0, 0, 76, 76, 116, 120, 204, 204, 386, 509, 509, 550, 584, 584], "ζ = 1/4*": [40, 56, 81, 96, 108, 113, 123, 191, 205, 396, 439, 528, 568, 607, 610], "ζ = 1/2": [60, 74, 82, 103, 103, 151, 151, 182, 184, 384, 397, 548, 550, 639, 642], "ζ = 3/4*": [60, 63, 92, 92, 101, 113, 120, 191, 206, 420, 424, 531, 566, 606, 607], "ζ = 1": [40, 40, 63, 63, 75, 112, 117, 203, 203, 436, 513, 513, 519, 580, 580]}, "(ζ, ζ, 0)": {"ζ = 0": [0, 0, 0, 76, 76, 116, 120, 204, 204, 386, 509, 509, 550, 584, 584], "ζ = 1/8*": [29, 47, 63, 82, 101, 115, 117, 201, 202, 394, 462, 517, 583, 592, 593], "ζ = 1/4": [60, 79, 82, 98, 112, 114, 155, 184, 198, 391, 398, 537, 577, 621, 650], "ζ = 3/8*": [89, 92, 95, 108, 118, 121, 149, 177, 189, 363, 384, 557, 569, 661, 678], "ζ = 1/2": [93, 94, 102, 120, 124, 127, 128, 178, 183, 367, 373, 565, 566, 679, 682]}, "(0, 0, ζ)": {"ζ = 0": [0, 0, 0, 76, 76, 116, 120, 204, 204, 386, 509, 509, 550, 584, 584], "ζ = 1/4*": [13, 13, 26, 75, 75, 116, 120, 204, 204, 392, 510, 510, 546, 584, 584], "ζ = 1/2": [25, 25, 50, 71, 71, 116, 118, 204, 204, 408, 511, 511, 536, 582, 582], "ζ = 3/4*": [35, 35, 66, 66, 67, 114, 118, 203, 203, 427, 512, 512, 525, 580, 580], "ζ = 1": [40, 40, 63, 63, 75, 112, 117, 203, 203, 436, 513, 513, 519, 580, 580]}}, "density_of_states": {"bin_width_cm-1": 40, "percent_of_modes": [1, 11, 26, 7, 12, 3, 0, 0, 0, 9, 4, 1, 1, 7, 8, 5, 6, 0]}, "mean_frequency_cm-1": 283, "mean_frequency_by_element_cm-1": {"Ba": 88, "Ir": 147, "B": 517}, "debye_temperature_of_the_mean_frequency_K": 543, "widest_gap_cm-1": 158, "branch_groups": [{"branches": 9, "range_cm-1": [0, 206], "kinetic_energy_percent": {"Ir": 64, "Ba": 33}}, {"branches": 6, "range_cm-1": [364, 682], "kinetic_energy_percent": {"B": 96}}], "zero_point_energy_meV_per_atom": 52.7, "vibrational_free_energy_meV_per_atom": {"50 K": 52, "100 K": 49, "200 K": 33, "298 K": 8, "600 K": -105, "1000 K": -313}, "vibrational_entropy_J_per_K_mol_atoms": {"50 K": 3.4, "100 K": 10.0, "200 K": 20.2, "298 K": 27.8, "600 K": 43.4, "1000 K": 55.6}, "isochoric_heat_capacity_J_per_K_mol_atoms": {"50 K": 6.7, "100 K": 12.1, "200 K": 17.5, "298 K": 20.5, "600 K": 23.6, "1000 K": 24.4}, "isochoric_specific_heat_at_298_K_J_per_g_K": 0.188, "mean_on_site_force_constant_N_per_m": {"Ba": 67, "Ir": 308, "B": 180}, "rms_displacement_along_one_axis_at_298_K_Å": {"Ba": 0.091, "Ir": 0.061, "B": 0.08}, "rms_displacement_along_one_axis_at_0_K_Å": {"Ba": 0.039, "Ir": 0.027, "B": 0.059}, "rms_displacement_by_axis_at_298_K_Å": {"Ba": {"c": 0.082, "perpendicular to c": 0.096}, "Ir": {"c": 0.077, "perpendicular to c": 0.051}, "B": {"c": 0.099, "perpendicular to c": 0.069}}}, "ground_state": {"method": "r²SCAN", "program": "dft", "energy_above_hull_meV_per_atom": 0, "magnetic_order": "none"}, "notes_on_the_results": {"notes": ["The zone's boundary is listed only where a wave doubles the cell. The softest mode there has 95% of its kinetic energy on Ir, and moves the atoms mostly perpendicular to c."]}, "run_times": {"this_property": ["r²SCAN single point (5 atoms, 2,048 k-points): 19 s on 4 vCPUs (AMD EPYC).", "r²SCAN single point, 35 runs: from 22 s (5 atoms, 2,048 k-points) to 90 s (20 atoms, 512 k-points) on 16 vCPUs (AMD EPYC), summing to 33 min.", "phonopy, phonon spectrum and thermal properties from given force constants (5 atoms): 1 s on 4 vCPUs (AMD EPYC).", "phonopy, phonon density of states from given force constants (5 atoms): 1 s on 4 vCPUs (AMD EPYC).", "phonopy, phonon dispersion from given force constants (5 atoms): 1 s on 4 vCPUs (Intel Xeon).", "Together these used 8.9 vCPU-hours."]}}